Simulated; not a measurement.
{"formula": "Cu3O2(AsO4)", "space_group": "Cmc2_1", "property": "effective masses", "method": {"name": "r²SCAN without spin–orbit coupling or phonons, as the bare bands' conductivity masses, averaged over each edge's carriers at 300 K", "program": "The DFT code and BoltzTraP2 26.3.1", "known_error": "We have no test on magnets or on bands as narrow as its holes', whose masses depend strongly on the functional, and whose real carriers often hop as small polarons."}, "notes": ["A carrier's mass is the harmonic mean over directions.", "The distance to the next band is the least at one k-point, among the states within 0.1 eV of the edge.", "The moments are held in their order, which a real crystal may have lost at 300 K. Another order, even of nearly the same energy, can halve or double a heavy mass.", "Coordinates of k are in the reciprocal axes of the conventional cell.", "The remaining notes are on the crystal's structure and ground state.", "r²SCAN can choose the wrong magnetic order, or give one to a crystal that really has none."], "caution": "Some of these results are doubtful; see the notes after them.", "structure": {"cell": {"a": 8.083, "b": 11.538, "c": 5.214}, "sites": [["Cu", "4a", 0, 0.0077, 0], ["Cu", "8b", 0.1875, 0.3745, 0.1351], ["As", "4a", 0, 0.3009, 0.5831], ["O", "4a", 0, 0.3249, 0.9054], ["O", "4a", 0, 0.421, 0.3827], ["O", "8b", 0.1552, 0.0153, 0.7479], ["O", "8b", 0.17, 0.2328, 0.4738]], "relaxed_in": "r²SCAN", "starting_structure": "a calculated one from the Alexandria database"}, "values": {"electron_mass_mₑ": 2.9, "electron_masses_by_direction_mₑ": {"along c": 1.0, "along a": 25, "along b": 43}, "electron_density_of_states_mass_mₑ": 10, "effective_density_of_conduction_states_at_300_K_per_cm3": 8.2e+20, "conduction_bottom_at": "zone-boundary point k = (0.5, 0.5, 0.5)", "distance_to_the_next_conduction_band_of_its_spin_eV": 0.0, "hole_mass_mₑ": 6.9, "hole_masses_by_direction_mₑ": {"along c": 4.5, "along b": 8.2, "along a": 11}, "hole_density_of_states_mass_mₑ": 7.6, "effective_density_of_valence_states_at_300_K_per_cm3": 5.3e+20, "valence_top_at": "Γ", "distance_to_the_next_valence_band_of_its_spin_eV": 0.06}, "ground_state": {"method": "r²SCAN", "program": "dft", "energy_above_hull_meV_per_atom": 70, "magnetic_order": "antiferromagnetic", "kind_of_order_is_decided_in_this_method": false}, "notes_on_the_results": {"notes": ["Two bands of one spin meet at the conduction bottom, to within 5 meV.", "The gap of these bands, 0.89 eV, is well under HSE06's, 2.52, but HSE06 can overstate the gaps of such compounds, so either may be the nearer.", "The remaining notes are on the crystal's structure and ground state.", "The magnetic order is undecided, since the lowest states are too close to rank with confidence.", "The gap depends on the order: in r²SCAN and on the same k-points, another state, with a net moment of 2.0 μB per formula unit, has a gap that is 0.05 eV narrower.", "Without a U, the gap in r²SCAN of a compound with moments on an open d shell can be several times too narrow."]}, "run_times": {"this_property": ["r²SCAN single point with band energies, 7 runs (20 atoms, 192 k-points, spin-polarised): from 35 s (bands at 2 k-points) to 2.3 min (bands at 320 k-points) on 16 vCPUs (AMD EPYC), summing to 9.8 min.", "BoltzTraP2, band interpolation and Boltzmann transport (20 atoms, 16 bands, 715 irreducible k-points): 44 s on 4 vCPUs (AMD EPYC).", "Together these used 2.6 vCPU-hours."]}}